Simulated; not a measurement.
{"formula": "KCu2Br2Cl", "space_group": "Cmcm", "property": "spin–orbit splittings at the band edges", "method": {"name": "r²SCAN with spin–orbit coupling", "program": "dft", "known_error": "In our tests on 11 semiconductors with no atom heavier than tellurium, r²SCAN's split-off energies were typically 5% under the measured ones (in Carrier and Wei, arXiv:cond-mat/0403409), while its gaps are usually too narrow, and its spin splittings have had only one test against measurement (Sakano et al., arXiv:1205.3005)."}, "notes": ["The bands, and so the gap, were made self-consistent with spin–orbit coupling, with no atom moved.", "The crystal has an inversion, which with time reversal keeps every level twofold, so no band's spins are split.", "Coordinates of k are in the reciprocal axes of the conventional cell.", "The remaining notes are on the crystal's structure and ground state.", "r²SCAN binds monovalent Cu in halides too weakly against divalent Cu and the metal, by 0.3 to 0.5 eV for each Cu atom in our tests against measurement. So it makes the real CuCl, CuBr and CuI unstable, and halides with less Cu too stable.", "r²SCAN+rVV10 puts Cu's and Ag's filled d levels too high, so such a compound's gap is typically 1 to 2 eV too narrow, and can close."], "structure": {"cell": {"a": 9.638, "b": 12.369, "c": 5.042}, "sites": [["K", "4c", 0, 0.2173, 0.25], ["Cu", "8e", 0.3265, 0, 0], ["Br", "8g", 0.2043, 0.8647, 0.25], ["Cl", "4c", 0, 0.6035, 0.25]], "relaxed_in": "r²SCAN+rVV10", "starting_structure": "a calculated one from the Alexandria database"}, "values": {"r²SCAN_gap_without_the_coupling_eV": 2.21, "r²SCAN_gap_with_the_coupling_eV": 2.19, "valence_top_at": "zone-boundary point k = (0, 1, 0)", "conduction_bottom_at": "Γ", "valence_spin_splitting_meV": 0, "valence_spin_splitting_coefficient_α_eV_Å": 0, "conduction_spin_splitting_meV": 0, "conduction_spin_splitting_coefficient_α_eV_Å": 0}, "ground_state": {"method": "r²SCAN+rVV10", "program": "dft", "energy_above_hull_meV_per_atom": 37, "magnetic_order": "none"}, "notes_on_the_results": {"notes": ["Without the coupling, neither edge is a threefold level that lies clear of the other bands, so no split-off energy is given."]}, "run_times": {"this_property": ["r²SCAN single point, 2 runs (12 atoms): 11 s (32 k-points) and 24 s (120 k-points) on 4 vCPUs (Intel Xeon).", "r²SCAN single point with band energies, 2 runs (12 atoms, 32 k-points): 11 s (bands at 8 k-points) and 24 s (bands at 57 k-points) on 4 vCPUs (Intel Xeon).", "r²SCAN+SOC single point with band energies (12 atoms, 32 k-points, with a search for the band edges over many further k-points): 6 s on 16 vCPUs (AMD EPYC).", "Together these used 6.3 vCPU-minutes."]}}